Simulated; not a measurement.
{"formula": "Zn3B7O13Cl", "space_group": "F-43c", "property": "orbital make-up of the electronic states", "method": {"name": "r²SCAN, with Löwdin's projections of the states", "program": "our DFT code", "known_error": "In our tests on 61 crystals, our DFT code and VASP agreed within 0.05 eV on a centre and 1 point on a share nine times in ten, but another choice of orbitals often changes a share by 10 to 60% of itself, and typically moves a centre by 0.1 eV, or by 0.3 for an early metal's d and 0.7 for a metal's p."}, "notes": ["Our DFT code projects the states on free atoms' orbitals, made orthogonal by Löwdin's method, and our own script averages over energy, so counts and shares are approximate.", "A shell's centre is the mean energy of the middle 80% of its filled states, over all its element's atoms, and its marks are the means around their 10% and 90% points. Its count includes its share of the bonds, so a formally empty shell has one too.", "What a shell has below the lowest energy that is counted, as in the 2s bands of N, O and F, is left out, so its count can be short.", "In our tests against measurement (in arXiv:1505.05245 and arXiv:2007.11150), r²SCAN put the d states of Zn and Cd 1.6 to 3.2 eV too high.", "Energies are from the valence-band top, and states are counted down to −12 eV, or −17 for Zn 3d. A shell may have gaps between its marks, so its centre is a mean and needn't be a level. Weight in a distant band can pull a mark far out, and the centre too.", "The shares of the highest filled and the lowest empty state are means over any states that are degenerate with them. Those within 0.3 eV can differ, since a flatter band nearby can outweigh that state.", "The remaining notes are on the crystal's structure and ground state.", "The gap in r²SCAN is typically 20 to 30% too narrow, by our tests."], "caution": "Some of these results are doubtful; see the notes after them.", "values": {"filled_shells": {"Zn 3d": {"electrons_per_atom": 10.0, "centre_eV": -4.03, "lower_mark_eV": -5.1, "upper_mark_eV": -2.4}, "B 2p": {"electrons_per_atom": 1.0, "centre_eV": -5.6, "lower_mark_eV": -7.7, "upper_mark_eV": -2.4}, "O 2p": {"electrons_per_atom": 5.0, "centre_eV": -3.41, "lower_mark_eV": -7.6, "upper_mark_eV": -0.4}, "Cl 3p": {"electrons_per_atom": 5.7, "centre_eV": -0.58, "lower_mark_eV": -2.2, "upper_mark_eV": -0.1}}, "shares_within_0.3_eV_of_the_valence_band_top_percent": {"O 2p": 64, "Cl 3p": 28, "Zn 3d": 6, "B 2p": 1, "the rest": 2}, "shares_within_0.3_eV_of_the_conduction_band_bottom_percent": {"O 2p": 10, "B 2p": 1, "Zn 3d": 1, "the rest": 88}, "shares_of_the_highest_filled_state_percent": {"O 2p": 72, "Zn 3d": 17, "Cl 3p": 7, "B 2p": 1, "the rest": 3}, "shares_of_the_lowest_empty_state_percent": {"O 2p": 8, "Zn 3d": 1, "the rest": 91}}, "structure": {"cell": {"a": 12.034}, "sites": [["Zn", "24c", 0, 0.25, 0.25], ["B", "24d", 0.25, 0, 0], ["B", "32e", 0.0806, 0.0806, 0.0806], ["O", "8a", 0, 0, 0], ["O", "96h", 0.0193, 0.0979, 0.1805], ["Cl", "8b", 0.25, 0.25, 0.25]], "relaxed_in": "r²SCAN", "starting_structure": "a calculated one from the Materials Cloud three-dimensional crystals database, as copied in the data set Massive Atomic Diversity"}, "ground_state": {"method": "r²SCAN", "program": "our DFT code", "energy_above_hull_meV_per_atom": 16, "magnetic_order": "none"}, "notes_on_the_results": {"notes": ["The rest of the states lies in shells that aren't named, such as most elements' outer s, or in no orbital, as between the atoms. At the conduction-band bottom it is so large that the named shells are a poor description. Most metals' empty p shells aren't projected on, so their neighbours' counts and shares take in part of that weight.", "The remaining notes are on the crystal's structure and ground state.", "The crystal lies 16 meV per atom above another structure of this formula, one from the Materials Project in space group R3c."]}, "run_times": {"this_property": ["Our DFT code, r²SCAN single point with density of states (48 atoms, 4×4×4 k-mesh, 8×8×8 k-mesh for the density of states): 63 s on 16 vCPUs (AMD EPYC)."]}}